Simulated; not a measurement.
{"formula": "Mg3ZnO4", "space_group": "Cm", "property": "core-level binding energy in X-ray photoemission", "of": {"line": "Mg 2p3/2"}, "method": {"name": "HSE06 without the valence electrons' spin–orbit coupling, with a core electron taken out of one atom in a supercell of 64 atoms, and the valence electrons relaxed (ΔSCF)", "program": "dft", "known_error": "In our tests without moments, this calculation in HSE06 missed 25 measured lines of B to Ti by 0.45 eV on average, mostly on the low side."}, "notes": ["The hole leaves the supercell charged. The DFT code adds 0.72 eV for its periodic images, with the electrons' permittivity of 3.1 that it gives in r²SCAN.", "Counted from the valence band's top, an energy tells as much of that top as of the atom's charge, and a spectrum that is counted from the Fermi level would lie higher.", "The sites of Mg are numbered as the structure lists them, and a value without a site is the mean over its atoms.", "The energies are the calculation's own, with no measured line to set their scale. In the supercell, the DFT code's search for a lower state of the electrons was off. Satellites, vibrations and surfaces are left out.", "The remaining notes are on the crystal's structure and ground state.", "The gap in r²SCAN is typically 20 to 30% too narrow, by our tests."], "caution": "The crystal's structure or ground state is in some doubt; see the notes after the results.", "values": {"binding_energy_from_the_valence_band_top_eV": 46.73, "binding_energy_from_the_valence_band_top_by_site_eV": {"Mg1": 46.72, "Mg2": 46.72, "Mg3": 46.75}, "counted_from": "the valence band's top"}, "structure": {"cell": {"a": 11.656, "b": 3.274, "c": 5.655, "beta": 119}, "sites": [["Mg", "2a", 0, 0, 0], ["Mg", "2a", 0.2488, 0, 0.915], ["Mg", "2a", 0.498, 0, 0.5028], ["Zn", "2a", 0.7461, 0, 0.4172], ["O", "2a", 0.0554, 0, 0.723], ["O", "2a", 0.3032, 0, 0.3046], ["O", "2a", 0.5503, 0, 0.2197], ["O", "2a", 0.8053, 0, 0.8086]], "relaxed_in": "r²SCAN", "starting_structure": "an ordered model of a disordered alloy, made by putting other elements into a structure from the Materials Project or the Crystallography Open Database and relaxing it with the learned potential PET-OMat"}, "ground_state": {"method": "r²SCAN", "program": "dft", "energy_above_hull_meV_per_atom": 82, "magnetic_order": "none"}, "notes_on_the_results": {"notes": ["The same calculation in plain r²SCAN gives a mean of 48.89 eV. Part of that difference is the core's own, and alike in all of the element's crystals.", "The remaining notes are on the crystal's structure and ground state.", "Another structure of this formula, one from the Materials Project in space group Pm-3m, lies 60 meV per atom below the crystal."]}, "run_times": {"this_property": ["HSE06 single point (8 atoms, 64 k-points): 13 s on 16 vCPUs (AMD EPYC).", "r²SCAN DFPT permittivity and Born charges with their ground state (8 atoms, 96 k-points, further k-points of its own for the field's response): 8 s on 16 vCPUs (AMD EPYC).", "pydefect, image-charge correction: 2 s on 4 vCPUs (AMD EPYC).", "HSE06 ΔSCF core-level binding energy from a ground state and a spin-polarised core-hole run, 3 runs (64 atoms, 8 k-points): 19 to 24 min each on 16 vCPUs (AMD EPYC), summing to 64 min.", "r²SCAN single point (8 atoms, 64 k-points): 4 s on 4 vCPUs (AMD EPYC).", "r²SCAN ΔSCF core-level binding energy from a ground state and a spin-polarised core-hole run, 3 runs (64 atoms, 8 k-points): 37 to 51 s each on 16 vCPUs (AMD EPYC), summing to 2.2 min.", "Together these used 18 vCPU-hours."]}}